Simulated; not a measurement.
{"formula": "Y4GeSbTe2", "space_group": "P2/m", "property": "relaxed structure and formation energy", "method": {"name": "r²SCAN+rVV10", "program": "dft", "known_error": "On compounds with a large volume per atom in our tests, it missed measured formation enthalpies by 0.06 eV per atom and volumes by 1.7% on average. Its competing phases and elements may have used one too. Put on one zero, their energies agreed within 0.13 meV per atom in nine of ten, but about one magnetic run in fifty ended in another state."}, "notes": ["A learned potential took the relaxation's first steps, and DFT finished it. No distortion of lower symmetry was looked for, except any that an order of spins or orbitals brings, so the crystal may be unstable against one.", "The values with spin–orbit coupling rest on a further run, with no atom moved. All the others leave it out.", "The hull is built from a list of measured and predicted phases of these elements, in the same method. Most of those were relaxed by a learned potential and then loosely by DFT, which in a few left the potential's cell as it was.", "In our tests the cohesive energies of 22 transition metals missed by 0.4 eV per atom on average, and a compound carries its elements' errors in proportion.", "The states at the Fermi level are averaged over about 0.1 eV.", "A label such as Y1 counts that element's sites, in the structure's order.", "The formation energy is relative to hcp Y (ferromagnetic in r²SCAN+rVV10, unlike the real metal; the moments lower that metal by about 40 meV per Y atom), diamond Ge, rhombohedral Sb and trigonal Te.", "Our list of phases has no other structure of this formula, so none was compared."], "values": {"formation_energy_eV_per_atom": -1.495, "energy_above_hull_meV_per_atom": 6, "cohesive_energy_eV_per_atom": 5.15, "band_gap_eV": 0.0, "states_at_fermi_level_per_eV_per_atom": 0.25, "unenhanced_sommerfeld_coefficient_mJ_per_K2_per_mol_of_atoms": 0.59, "density_g_per_cm3": 5.88, "volume_Å3_per_atom": 28.4, "magnetic_order": "none", "formation_energy_with_spin_orbit_eV_per_atom": -1.491, "band_gap_with_spin_orbit_eV": 0.0, "states_at_fermi_level_with_spin_orbit_per_eV_per_atom": 0.25, "dimensions_of_bonding": 3, "is_polar": false, "nearest_neighbours_Å": {"Y–Ge": 2.89, "Y–Sb": 3.01, "Y–Te": 3.09}, "neighbours": {"Y1": "1 Ge at 2.89 Å, 2 Sb at 3.01 Å and 3 Te (2 at 3.09 and 1 at 3.22 Å)", "Y2": "2 Ge at 2.91 Å, 1 Sb at 3.03 Å and 3 Te (1 at 3.10 and 2 at 3.19 Å)", "Ge": "6 Y (2 at 2.89 and 4 at 2.91 Å) [octahedron, angles 85 to 95°]", "Sb": "6 Y (4 at 3.01 and 2 at 3.03 Å) [octahedron, angles 84 to 96°]", "Te1": "6 Y (4 at 3.09 and 2 at 3.10 Å) [TeY₆ octahedron, angles 84 to 96°]", "Te2": "6 Y (4 at 3.19 and 2 at 3.22 Å) [TeY₆ octahedron, angles 84 to 96°]"}, "shortest_distances_of_other_pairs_Å": {"Y–Y": 3.94}, "lowest_mixture_of_other_formulas": [{"formula": "Y3GeTe2", "space_group": "C2/m", "share_of_atoms": 0.5, "formation_energy_eV_per_atom": -1.526, "structure_is_by_analogy": true}, {"formula": "Y6Ge2SbTe3", "space_group": "C2/m", "share_of_atoms": 0.25, "formation_energy_eV_per_atom": -1.482, "structure_is_from": "Alexandria"}, {"formula": "Y6Sb5Te", "space_group": "C2/m", "share_of_atoms": 0.25, "formation_energy_eV_per_atom": -1.47, "structure_is_from": "Alexandria"}], "energy_above_that_mixture_meV_per_atom": 6}, "structure": {"cell": {"a": 7.473, "b": 4.291, "c": 7.508, "beta": 109.31}, "sites": [["Y", "2m", 0.2426, 0, 0.7703], ["Y", "2n", 0.23, 0.5, 0.2244], ["Ge", "1a", 0, 0, 0], ["Sb", "1e", 0.5, 0.5, 0], ["Te", "1f", 0, 0.5, 0.5], ["Te", "1g", 0.5, 0, 0.5]], "relaxed_in": "r²SCAN+rVV10", "before_relaxation": {"source": "a calculated one from the Alexandria database", "space_group": "P2/m", "cell": {"a": 7.509, "b": 4.316, "c": 7.541, "beta": 109.21}, "sites": [["Y", "2m", 0.2429, 0, 0.7695], ["Y", "2n", 0.2299, 0.5, 0.2246], ["Ge", "1a", 0, 0, 0], ["Sb", "1e", 0.5, 0.5, 0], ["Te", "1f", 0, 0.5, 0.5], ["Te", "1g", 0.5, 0, 0.5]]}}, "notes_on_the_results": {"notes": ["Through its 3 Te, each Y shares edges with 3 Y, and corners with 9 Y (Y–Te–Y 84 to 180°). That count leaves out Ge and Sb.", "The relaxed crystal is itself among the listed phases, one from Alexandria.", "No lower state came from starting with parallel spins."]}, "run_times": {"relaxation_and_ground_state": ["The learned potential PET-MAD, first guess at the structure, which DFT may not use (8 atoms): 18 s on 4 vCPUs (Intel Xeon).", "r²SCAN+rVV10 single point, 2 runs (8 atoms): 13 s (128 k-points, light settings) and 24 s (48 k-points, spin-polarised) on 4 vCPUs (AMD EPYC).", "r²SCAN+rVV10 single point, 3 runs (8 atoms): from 6 s (128 k-points, spin-polarised, light settings) to 13 s (384 k-points) on 16 vCPUs (AMD EPYC), summing to 28 s.", "r²SCAN+rVV10 relaxation (8 atoms, 168 k-points, 5 steps): 14 s on 16 vCPUs (AMD EPYC).", "r²SCAN+rVV10 single point with band energies (8 atoms, 224 k-points, bands at 311 k-points): 15 s on 16 vCPUs (AMD EPYC).", "r²SCAN+rVV10 single point with density of states (8 atoms, 80 k-points, 640-point k-mesh for the density of states): 10 s on 16 vCPUs (AMD EPYC).", "r²SCAN+rVV10+SOC single point with density of states (8 atoms, 80 k-points, 640-point k-mesh for the density of states): 30 s on 16 vCPUs (AMD EPYC).", "Together these used 30 vCPU-minutes."]}}